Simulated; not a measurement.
{"material": "amorphous SiO₂/largely crystalline HfO₂ with an oxide layer of 75% Ce and 25% Ta", "family": "dipole layers between amorphous silica and largely crystalline hafnia", "design": {"dopant": "Ce", "codopant": "Ta", "share": 25}, "added_cations_1e14_per_cm2": {"Ce": 5.44, "Ta": 1.81}, "method": "Learned potentials made this structure. NEP89 quenched the two films, and PET-MAD relaxed them, and then, with every mass set to 25 u, melted the middle of the stack at 5000 K, held it at 3200 K for 4.5 ps, cooled it to 1400 K in 9 ps and then to 100 K, and relaxed it. r²SCAN at 500 eV (PAW, Γ point, dipole correction) then relaxed it for up to 12 steps, towards 0.12 eV/Å. Atoms tagged 0 stayed where the potentials put them, and those tagged 2 moved as one body. The undoped stacks' and crystalline oxides' values were calculated beforehand in the DFT code, with the same PAW files. A threshold shift is the vacuum step of a blank, which is the same stack with a layer of HfO₂, less this stack's.", "check_against_measurements": "This method missed its check: for six elements, differences between mean shifts were 0.32 V off, where 0.25 was allowed and predicting no change gives 0.44. That supports a large change's direction, and not its size. The other quantities are unchecked. No measured shift was compared for Ce.", "limits": "There is no silicon channel, gate metal or fixed charge, and the layer was put at the interface by hand. The potentials have no explicit long-range electrostatics. PET-MAD's energies favour large dipoles more than r²SCAN's do, so it probably exaggerates differences between layers. The slab's free faces can set its gap. The melt's height is fixed by an assumed volume for each oxide, which the added thickness mostly repeats.", "note": "This is one small glass. Its step scatters from glass to glass by 0.6 to 1.2 V, depending on the layer, so only the mean of many is a prediction. A state's shares are as the DFT code divides it among the atoms, and another division would give other shares.", "zero_of_the_shifts": "The blank only adds HfO₂ to HfO₂, which should shift nothing, yet its vacuum step lies 0.26 ± 0.05 V from that of the stack with no layer, for an unknown cause. So the zero of these shifts is unsure by about that much, and those from the blank were mostly more negative than the measured ones.", "threshold_shift_of_all_cells_V": {"mean": -0.373, "standard_error": 0.055, "cells": 120, "mean_from_the_stack_with_no_layer": -0.098}, "r2SCAN": {"vacuum_step_hafnia_less_silica_eV": -1.399, "slab_gap_eV": 1.69, "highest_filled_state_shares": {"Si": 0.03, "O": 0.91, "Hf": 0.0, "Ce": 0.05, "Ta": 0.0}, "lowest_empty_state_shares": {"Si": 0.0, "O": 0.04, "Hf": 0.0, "Ce": 0.96, "Ta": 0.0}, "threshold_shift_V": 0.547, "largest_force_left_eV_per_angstrom": 1.129, "dopants": {"Ce": {"effective_coordination_number": 5.24, "oxygen_bond_angstrom": 2.248, "share_of_its_oxygens_on_Si": 0.41, "share_of_its_oxygens_on_Hf": 0.55}, "Ta": {"effective_coordination_number": 5.3, "oxygen_bond_angstrom": 1.957, "share_of_its_oxygens_on_Si": 0.17, "share_of_its_oxygens_on_Hf": 0.75}}, "Si_O_Si_bridges": 41, "oxygens_on_one_Si": 14, "O_O_bonds": 0}, "structure_from_the_learned_potentials": {"cell_angstrom": [10.5, 10.5, 30.0], "elements": "Si O Si O O O O O O Si O O O O Si Si O Si O Si O O O O Si O Si Si O O Si O O Si Si Si O O O Si O Si O O O Si Si Si Si O O O O O O O O O O O Si Si O O Si O O Si O O O O O O O Hf Hf O O Hf O O O Hf O O Hf O Hf O O Hf O Hf O O Hf Hf O O Hf O O Hf O O O O Hf Hf Hf O O O O O Hf O Hf O O O O O O O O Hf Hf O O O Hf Hf Hf O O O O O O Hf Hf O O O O O Ce O Ce O O Ce O Ce O O O Ta Ce O O O Ta O Ce O O", "tags": "0001010000110101000111100111100111110110010100100001100100011101111000111121211111212121212121111122121121212222111221222221121112212212122212221111111111111111111111111", "positions_angstrom": [[9.522, 5.212, 6.694], [1.116, 10.161, 7.904], [8.882, 2.516, 6.687], [2.625, 9.205, 12.047], [2.77, 6.05, 5.861], [8.254, 8.89, 20.456], [8.828, 3.955, 5.91], [6.67, 3.954, 9.26], [2.35, 8.626, 5.979], [1.227, 9.735, 6.314], [8.536, 2.953, 12.868], [2.183, 4.415, 10.463], [7.623, 1.512, 6.42], [4.197, 8.461, 10.16], [9.323, 7.994, 6.633], [3.438, 4.46, 9.444], [2.025, 3.406, 5.599], [4.542, 7.228, 9.144], [2.175, 1.933, 7.65], [2.759, 9.186, 10.438], [8.697, 1.535, 10.707], [2.811, 8.982, 18.85], [2.728, 2.861, 12.673], [5.944, 7.46, 8.326], [6.15, 8.318, 6.946], [7.902, 2.261, 15.186], [1.132, 9.081, 14.876], [10.41, 8.183, 9.658], [2.684, 0.249, 9.874], [8.635, 5.38, 8.061], [1.447, 2.0, 6.192], [2.094, 0.964, 16.542], [6.078, 2.062, 11.282], [7.248, 5.453, 15.104], [9.296, 2.896, 11.424], [3.679, 9.106, 13.297], [1.71, 0.561, 5.471], [4.267, 3.115, 9.705], [4.777, 7.954, 13.034], [3.375, 7.465, 6.43], [9.518, 6.581, 5.851], [9.012, 3.217, 14.453], [7.717, 8.217, 6.526], [4.369, 5.768, 9.78], [3.365, 7.484, 8.055], [2.111, 4.739, 6.575], [1.693, 3.883, 11.933], [8.258, 4.146, 9.036], [6.875, 0.624, 7.586], [3.033, 4.495, 7.87], [9.944, 7.774, 8.14], [7.167, 6.592, 16.267], [0.097, 8.023, 14.22], [5.924, 9.937, 7.038], [8.842, 2.826, 8.285], [0.203, 1.359, 9.332], [4.935, 7.755, 5.974], [0.576, 4.932, 7.073], [10.242, 9.147, 5.945], [1.521, 8.345, 9.822], [9.261, 0.565, 9.531], [5.802, 2.624, 9.785], [5.98, 1.523, 8.578], [9.898, 7.306, 10.904], [6.311, 7.606, 13.409], [8.942, 4.176, 10.492], [2.736, 8.66, 14.587], [1.67, 0.915, 8.802], [10.326, 1.927, 6.315], [8.086, 10.448, 8.431], [8.385, 9.199, 17.238], [1.432, 5.12, 12.942], [8.31, 3.69, 20.614], [4.625, 3.506, 20.346], [1.299, 4.664, 24.524], [9.924, 7.699, 20.416], [8.304, 6.109, 22.994], [0.908, 0.024, 14.204], [8.44, 1.07, 20.761], [1.146, 5.142, 18.952], [6.758, 8.57, 14.643], [1.233, 1.234, 20.912], [6.547, 2.274, 22.518], [10.064, 2.445, 20.31], [1.292, 2.221, 24.461], [1.238, 3.85, 20.671], [3.047, 3.517, 24.1], [9.931, 6.405, 18.931], [6.549, 3.524, 24.104], [3.489, 6.146, 15.815], [4.802, 9.915, 24.521], [2.81, 2.583, 20.43], [10.046, 7.516, 22.503], [1.259, 10.386, 18.184], [3.142, 6.334, 18.658], [6.766, 6.553, 18.879], [8.517, 10.355, 18.96], [4.523, 10.25, 19.22], [6.552, 10.243, 22.707], [8.304, 9.921, 24.518], [8.353, 5.099, 19.202], [3.052, 4.988, 22.709], [4.73, 0.942, 20.818], [6.541, 7.8, 20.397], [10.048, 10.243, 22.697], [2.456, 3.421, 15.747], [3.046, 2.266, 22.513], [7.966, 10.469, 12.919], [4.802, 0.858, 22.998], [10.052, 8.77, 24.087], [1.299, 0.855, 22.986], [10.04, 2.27, 22.507], [10.496, 9.198, 19.248], [1.34, 6.628, 20.699], [8.274, 6.382, 20.903], [8.3, 2.228, 24.47], [4.802, 6.106, 22.997], [1.182, 6.054, 17.01], [3.053, 8.769, 24.091], [6.562, 7.522, 22.512], [3.055, 7.515, 22.508], [3.054, 10.239, 22.7], [4.796, 4.667, 24.529], [10.23, 1.122, 18.649], [6.394, 9.502, 18.794], [1.301, 7.473, 24.456], [7.558, 1.5, 18.261], [6.426, 2.354, 16.734], [2.814, 7.53, 16.987], [8.311, 7.478, 24.469], [6.551, 4.994, 22.715], [4.842, 8.206, 17.05], [8.3, 0.862, 22.992], [1.301, 6.101, 22.99], [3.279, 7.416, 20.392], [4.794, 2.224, 24.474], [8.73, 4.825, 14.8], [4.807, 7.474, 24.467], [8.301, 4.672, 24.525], [10.05, 4.988, 22.704], [4.854, 6.343, 20.9], [6.557, 8.771, 24.097], [10.047, 3.518, 24.096], [1.302, 9.915, 24.511], [6.31, 4.277, 15.678], [10.022, 3.918, 18.742], [2.813, 1.071, 18.906], [4.635, 3.776, 17.429], [6.494, 1.17, 13.285], [4.32, 0.08, 13.505], [1.377, 5.071, 15.101], [7.349, 7.881, 12.197], [6.536, 6.051, 13.776], [6.424, 2.532, 20.139], [0.375, 2.946, 11.678], [9.255, 8.618, 12.513], [2.335, 3.482, 18.47], [6.374, 0.218, 16.111], [0.091, 3.076, 14.664], [6.662, 8.974, 16.55], [5.371, 5.643, 17.372], [4.496, 1.956, 15.636], [6.984, 3.979, 18.217], [1.242, 8.964, 16.543], [3.372, 2.317, 17.26], [5.04, 1.46, 18.112], [2.454, 1.606, 14.357], [4.742, 8.808, 20.622], [9.724, 9.629, 10.179]]}, "structure_after_r2SCAN": {"cell_angstrom": [10.5, 10.5, 30.0], "elements": "Si O Si O O O O O O Si O O O O Si Si O Si O Si O O O O Si O Si Si O O Si O O Si Si Si O O O Si O Si O O O Si Si Si Si O O O O O O O O O O O Si Si O O Si O O Si O O O O O O O Hf Hf O O Hf O O O Hf O O Hf O Hf O O Hf O Hf O O Hf Hf O O Hf O O Hf O O O O Hf Hf Hf O O O O O Hf O Hf O O O O O O O O Hf Hf O O O Hf Hf Hf O O O O O O Hf Hf O O O O O Ce O Ce O O Ce O Ce O O O Ta Ce O O O Ta O Ce O O", "tags": "0001010000110101000111100111100111110110010100100001100100011101111000111121211111212121212121111122121121212222111221222221121112212212122212221111111111111111111111111", "positions_angstrom": [[9.522, 5.212, 6.694], [1.116, 10.161, 7.904], [8.882, 2.516, 6.687], [2.451, 9.003, 11.989], [2.77, 6.05, 5.861], [8.076, 9.251, 20.123], [8.828, 3.955, 5.91], [6.67, 3.954, 9.26], [2.35, 8.626, 5.979], [1.227, 9.735, 6.314], [8.572, 3.146, 12.821], [2.099, 4.483, 10.309], [7.623, 1.512, 6.42], [4.156, 8.456, 10.155], [9.323, 7.994, 6.633], [3.45, 4.472, 9.422], [2.025, 3.406, 5.599], [4.542, 7.228, 9.144], [2.175, 1.933, 7.65], [2.678, 9.109, 10.392], [8.712, 1.56, 10.709], [2.692, 9.314, 18.464], [2.822, 3.086, 12.45], [5.944, 7.46, 8.326], [6.15, 8.318, 6.946], [7.95, 2.563, 15.156], [0.917, 9.325, 14.664], [10.34, 8.179, 9.659], [2.619, 0.205, 9.919], [8.635, 5.38, 8.061], [1.447, 2.0, 6.192], [2.31, 1.094, 16.223], [6.06, 2.002, 11.271], [7.345, 5.888, 14.778], [9.316, 2.922, 11.405], [3.456, 8.899, 13.243], [1.71, 0.561, 5.471], [4.263, 3.129, 9.718], [4.543, 7.698, 13.131], [3.375, 7.465, 6.43], [9.518, 6.581, 5.851], [9.004, 3.498, 14.37], [7.717, 8.217, 6.526], [4.378, 5.772, 9.79], [3.365, 7.484, 8.055], [2.111, 4.739, 6.575], [1.641, 3.964, 11.772], [8.258, 4.146, 9.036], [6.875, 0.624, 7.586], [3.033, 4.495, 7.87], [9.944, 7.774, 8.14], [7.176, 7.026, 15.945], [-0.226, 8.385, 14.07], [5.924, 9.937, 7.038], [8.842, 2.826, 8.285], [0.202, 1.38, 9.306], [4.935, 7.755, 5.974], [0.576, 4.932, 7.073], [10.242, 9.147, 5.945], [1.452, 8.263, 9.775], [9.258, 0.598, 9.516], [5.801, 2.612, 9.805], [5.98, 1.523, 8.578], [9.689, 7.342, 10.865], [6.144, 7.977, 13.135], [9.003, 4.196, 10.454], [2.428, 8.504, 14.503], [1.67, 0.915, 8.802], [10.326, 1.927, 6.315], [8.086, 10.448, 8.431], [8.341, 9.406, 17.097], [1.293, 5.22, 12.739], [8.151, 4.074, 20.264], [4.404, 3.867, 19.77], [1.124, 5.053, 24.187], [9.747, 8.062, 20.103], [8.13, 6.498, 22.657], [1.127, 0.222, 13.912], [8.304, 1.45, 20.442], [0.973, 5.57, 18.665], [6.54, 8.951, 14.37], [1.036, 1.623, 20.585], [6.373, 2.662, 22.181], [9.903, 2.823, 19.97], [1.118, 2.61, 24.124], [1.106, 4.243, 20.312], [2.873, 3.905, 23.763], [9.779, 6.789, 18.582], [6.374, 3.912, 23.767], [3.448, 6.259, 15.69], [4.628, 10.304, 24.183], [2.65, 2.959, 20.138], [9.871, 7.905, 22.166], [1.11, 10.711, 17.872], [2.934, 6.656, 18.388], [6.598, 6.897, 18.51], [8.375, 10.706, 18.672], [4.35, 10.61, 18.855], [6.378, 10.632, 22.37], [8.13, 10.31, 24.181], [8.2, 5.468, 18.841], [2.878, 5.376, 22.371], [4.594, 1.335, 20.436], [6.361, 8.134, 20.04], [9.874, 10.631, 22.36], [2.639, 3.436, 15.297], [2.872, 2.655, 22.175], [8.342, 10.663, 13.066], [4.628, 1.247, 22.661], [9.878, 9.159, 23.749], [1.125, 1.244, 22.648], [9.866, 2.659, 22.17], [10.432, 9.595, 19.073], [1.159, 6.999, 20.388], [8.094, 6.744, 20.549], [8.126, 2.617, 24.133], [4.628, 6.495, 22.66], [1.07, 6.364, 16.648], [2.879, 9.158, 23.753], [6.388, 7.91, 22.175], [2.881, 7.904, 22.171], [2.88, 10.628, 22.363], [4.622, 5.056, 24.191], [10.056, 1.466, 18.275], [6.199, 9.76, 18.417], [1.127, 7.862, 24.119], [7.259, 1.793, 18.072], [6.332, 2.61, 16.351], [2.683, 7.831, 16.672], [8.137, 7.866, 24.132], [6.377, 5.383, 22.378], [4.73, 8.371, 16.706], [8.125, 1.251, 22.655], [1.127, 6.49, 22.653], [3.115, 7.792, 20.068], [4.62, 2.613, 24.137], [8.793, 5.141, 14.635], [4.633, 7.863, 24.13], [8.127, 5.06, 24.188], [9.876, 5.377, 22.367], [4.684, 6.712, 20.554], [6.383, 9.16, 23.759], [9.873, 3.906, 23.759], [1.128, 10.304, 24.174], [6.285, 4.765, 15.226], [9.875, 4.281, 18.415], [2.615, 1.442, 18.662], [4.614, 3.856, 16.777], [6.45, 0.981, 13.349], [4.184, -0.171, 13.397], [1.35, 5.162, 14.87], [6.785, 8.659, 11.834], [7.001, 6.631, 13.355], [6.291, 2.917, 19.816], [0.406, 2.907, 11.649], [8.924, 8.753, 12.352], [2.142, 3.857, 18.061], [6.479, 0.414, 15.86], [0.062, 3.371, 14.696], [6.617, 9.164, 16.387], [5.241, 5.891, 16.955], [5.083, 2.089, 14.589], [6.846, 4.306, 17.848], [1.014, 9.294, 16.323], [3.143, 2.671, 17.01], [4.773, 1.585, 17.476], [2.821, 1.628, 13.955], [4.577, 9.177, 20.284], [9.732, 9.665, 10.168]]}, "run_times": ["melt and quench of 2 cells with the learned potential PET-MAD, 64 runs (169 atoms): 2,068 to 5,326 s each on 4 vCPUs (AMD EPYC, Intel Xeon).", "r²SCAN relaxation, 127 runs (169 atoms): 461 to 5,617 s each on 16 vCPUs (AMD EPYC, Intel Xeon).", "HSE06 single point, 4 runs (169 atoms): 771 to 1,297 s each on 16 vCPUs (AMD EPYC, Intel Xeon)."]}